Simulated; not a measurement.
{"formula": "BaNd2Mo4O16", "space_group": "C2/c", "property": "effective masses", "method": {"name": "r²SCAN without spin–orbit coupling or phonons, as the bare bands' conductivity masses, averaged over each edge's carriers at 300 K", "program": "Our DFT code and BoltzTraP2 26.3.1"}, "notes": ["A carrier's mass is the harmonic mean over directions.", "The distance to the next band is the least at one k-point, among the states within 0.1 eV of the edge.", "Real 4f levels, which are left out, can lie within the gap, and then take the place of a band edge.", "The remaining notes are on the crystal's structure and ground state.", "Nd is calculated as trivalent, with its 4f electrons held in the core, so their moment and levels are left out. Its PAW file is pslibrary's, regenerated with an added f projector that was set by agreement with VASP.", "The gap in r²SCAN is usually too narrow, but the 4f levels that are left out, above all Pr's and Tb's, can really lie inside a wide gap, and make the real one narrower still."], "caution": "Some of these results are doubtful; see the notes after them.", "values": {"electron_mass_mₑ": 13, "electron_masses_by_direction_mₑ": {"at 4° from a": 6.4, "along b": 22, "at 4° from the normal to the ab plane": 36}, "electron_density_of_states_mass_mₑ": 15, "effective_density_of_conduction_states_at_300_K_per_cm3": 1.5e+21, "conduction_bottom_at": "Γ", "distance_to_the_next_conduction_band_eV": 0.0, "hole_mass_mₑ": 6.0, "hole_masses_by_direction_mₑ": {"at 2° from the normal to the bc plane": 3.8, "along b": 6.4, "at 2° from c": 12}, "hole_density_of_states_mass_mₑ": 7.3, "effective_density_of_valence_states_at_300_K_per_cm3": 4.9e+20, "valence_top_at": "Γ", "distance_to_the_next_valence_band_eV": 0.0}, "structure": {"cell": {"a": 5.345, "b": 12.828, "c": 19.506, "beta": 91.23}, "sites": [["Ba", "4e", 0, 0.0316, 0.25], ["Nd", "8f", 0.0021, 0.1475, 0.4666], ["Mo", "8f", 0.0044, 0.2591, 0.8486], ["Mo", "8f", 0.0088, 0.4407, 0.0924], ["O", "8f", 0.1274, 0.1401, 0.8237], ["O", "8f", 0.1236, 0.4151, 0.3304], ["O", "8f", 0.1495, 0.331, 0.0471], ["O", "8f", 0.1568, 0.2416, 0.5697], ["O", "8f", 0.2094, 0.3048, 0.712], ["O", "8f", 0.2283, 0.4574, 0.605], ["O", "8f", 0.244, 0.1495, 0.137], ["O", "8f", 0.2506, 0.0175, 0.5367]], "relaxed_in": "r²SCAN", "starting_structure": "a measured one from the Crystallography Open Database"}, "ground_state": {"method": "r²SCAN", "program": "our DFT code", "energy_above_hull_meV_per_atom": 0, "magnetic_order_without_4f_moments": "none"}, "notes_on_the_results": {"on_the_method": {"known_error": "We have no test on bands as narrow as its electrons' and holes', whose masses depend strongly on the functional, and whose real carriers often hop as small polarons."}}, "run_times": {"this_property": ["Our DFT code, r²SCAN single point with band energies, 6 runs (46 atoms, 24 k-points): from 12 s (bands at 1 k-point) to 3.0 min (bands at 320 k-points) on 16 vCPUs (AMD EPYC), summing to 9.4 min.", "BoltzTraP2, band interpolation and Boltzmann transport (46 atoms, 21 bands, 309 irreducible k-points): 9 s on 4 vCPUs (AMD EPYC).", "Together these used 2.5 vCPU-hours."]}}